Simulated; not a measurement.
{"formula": "BaNiSi", "space_group": "P2_13", "property": "plasma frequency and Fermi velocity", "method": {"name": "r²SCAN", "program": "The DFT code and BoltzTraP2 26.3.1", "known_error": "In our tests on 28 metals, its plasma frequencies missed the measured ones by 13% in the median and were mostly too high, most of all in the magnets Fe and FeSn, at 1.7 and 2.6 times the measured."}, "notes": ["BoltzTraP2 interpolated the bands from 295 irreducible k-points. The sums over the Fermi surface are at 300 K, without spin–orbit coupling. The plasma frequency is Drude's, unscreened. All electrons are taken to have one mean free path λ, which isn't calculated. Correlations that make electrons heavier are left out."], "structure": {"cell": {"a": 6.468}, "sites": [["Ba", "4a", 0.1046, 0.1046, 0.1046], ["Ni", "4a", 0.8488, 0.8488, 0.8488], ["Si", "4a", 0.3991, 0.3991, 0.3991]], "relaxed_in": "r²SCAN", "starting_structure": "a calculated one from the Alexandria database"}, "values": {"plasma_frequency_eV": 2.16, "rms_fermi_velocity_1e5_m_per_s": 4.22, "resistivity_times_mean_free_path_1e-16_ohm_m2": 44.7}, "ground_state": {"method": "r²SCAN", "program": "dft", "energy_above_hull_meV_per_atom": 25, "magnetic_order": "none"}, "notes_on_the_results": {"notes": ["On their own k-mesh, these sums have 0.23 states per eV and atom at the Fermi level.", "The remaining notes are on the crystal's structure and ground state.", "The crystal lies 25 meV per atom above another structure of this formula, one from our own calculations in space group C2/m."]}, "run_times": {"this_property": ["r²SCAN single point with band energies (12 atoms, 250 k-points, bands at 22 k-points): 26 s on 4 vCPUs (Intel Xeon).", "r²SCAN single point with band energies, 6 runs (12 atoms, 250 k-points): from 9 s (bands at 48 k-points) to 58 s (bands at 320 k-points) on 16 vCPUs, summing to 2.7 min.", "BoltzTraP2, band interpolation and Boltzmann transport, 4 runs (12 atoms, 8 bands): from 3 s (22 irreducible k-points) to 4 s (295 irreducible k-points) on 4 vCPUs (Intel Xeon), summing to 13 s.", "Together these used 46 vCPU-minutes."]}}